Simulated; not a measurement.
{"formula": "ZrCoGa2", "space_group": "I4mm", "property": "Bader charges", "method": {"name": "r²SCAN, with Bader's analysis of the density", "program": "our DFT code", "known_error": "In our tests on over 100 crystals, our DFT code's and VASP's mean charges of an element differed by 0.01 e in the median, and by about 0.3 e at most, in perchlorates, where our DFT code's match a calculation with all the electrons."}, "notes": ["Sites are numbered by element in the order of the structure's list, and are given only where an element's atoms differ by 0.05 e or more.", "A Bader charge is not an oxidation state: in a salt it's usually smaller, and in an alloy it also counts how the atoms share the space.", "Our own script averages the atoms' charges, and gives any maximum of the density on a bond between two like atoms of a non-metal or metalloid to those atoms.", "Electrons between the atoms, as in an electride, count as an atom's unless the density has a maximum there."], "caution": "The crystal's structure or ground state is in some doubt; see the notes after the results.", "structure": {"cell": {"a": 12.24, "c": 8.085}, "sites": [["Zr", "2a", 0, 0, 0], ["Zr", "2a", 0, 0, 0.4609], ["Zr", "8c", 0.201, 0.201, 0.5817], ["Zr", "8d", 0.2811, 0, 0.0691], ["Co", "4b", 0, 0.5, 0.3404], ["Co", "8c", 0.1626, 0.1626, 0.9253], ["Co", "8d", 0.2165, 0, 0.4317], ["Ga", "8c", 0.1329, 0.1329, 0.2378], ["Ga", "8d", 0.1619, 0, 0.7438], ["Ga", "8d", 0.3836, 0, 0.5928], ["Ga", "16e", 0.1391, 0.3521, 0.3329]], "relaxed_in": "r²SCAN", "starting_structure": "a calculated one from the Materials Project"}, "values": {"mean_charges_e": {"Zr": 1.49, "Co": -0.87, "Ga": -0.31}, "charges_of_unlike_sites_e": {"Zr1": 1.5, "Zr2": 1.55, "Zr3": 1.51, "Zr4": 1.47, "Co1": -0.53, "Co2": -1.02, "Co3": -0.89, "Ga1": -0.45, "Ga2": -0.32, "Ga3": 0.0, "Ga4": -0.4}, "mean_basin_volumes_Å3": {"Zr": 14.0, "Co": 14.8, "Ga": 15.9}}, "ground_state": {"method": "r²SCAN", "program": "our DFT code", "energy_above_hull_meV_per_atom": 0, "magnetic_order": "antiferromagnetic", "kind_of_order_is_decided_in_this_method": false}, "notes_on_the_results": {"notes": ["The remaining notes are on the crystal's structure and ground state.", "The magnetic order is undecided, since the lowest states are too close to rank with confidence. DFT often gives a metal weak moments that the real one lacks, so this one's may not be real."]}, "run_times": {"this_property": ["Our DFT code, r²SCAN single point with Bader charges (40 atoms, 160 k-points, spin-polarised): 19 min on 16 vCPUs (AMD EPYC)."]}}